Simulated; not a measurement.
{"formula": "GdIrGe", "space_group": "Pnma", "property": "Mössbauer parameters", "of": {"nucleus": "155Gd"}, "method": {"name": "r²SCAN", "program": "dft", "known_error": "In our tests its isomer shifts missed 17 measured ones by 0.02 mm/s on average, of a range of 0.7."}, "notes": ["The parameters are for atoms at rest. Velocities are for the γ ray of 86.5 keV. The coupling is eQVzz, for the ground level's tabulated quadrupole moment Q of +1270 mb (Stone, IAEA, INDC(NDS)-0833, 2021).", "The isomer shift is against a source in SmPd₃, from the density at the nucleus by a straight line that is fitted to the measured shifts of 17 sites. Thirteen of those sites are in closely related silicides, and none is in an oxide. In our tests on three metals, Vzz was 0.4 to 1.6 times the measured one.", "Spin–orbit coupling is left out, which can move the gradients at and beside Gd and Ir. In our tests it moved some heavy elements' by next to nothing, and Bi's in Bi₂Se₃ by over half.", "The gradients are those of the magnetic state, whose order, uneven filling of the orbitals or slight distortion can give a site a gradient or an asymmetry that the structure's symmetry forbids.", "Where the asymmetry is near 1, the signs and Vzz's axis say little.", "The remaining notes are on the crystal's structure and ground state.", "r²SCAN can choose the wrong magnetic order in a metal."], "values": {"sites": {"Gd": {"isomer_shift_mm_per_s": 0.4, "quadrupole_coupling_mm_per_s": -2.58, "Vzz_1e21_V_per_m2": -5.86, "asymmetry": 0.94, "Vzz_axis": "towards a neighbouring Ir"}}}, "structure": {"cell": {"a": 6.979, "b": 4.344, "c": 7.538}, "sites": [["Gd", "4c", 0.0015, 0.25, 0.1912], ["Ir", "4c", 0.3413, 0.25, 0.9314], ["Ge", "4c", 0.2032, 0.25, 0.607]], "relaxed_in": "r²SCAN", "starting_structure": "a calculated one from the Materials Project"}, "ground_state": {"method": "r²SCAN", "program": "dft", "energy_above_hull_meV_per_atom": 0, "magnetic_order": "antiferromagnetic"}, "notes_on_the_results": {"notes": ["No hyperfine field is given, since in our tests at Eu and Gd its contact part was 3 to 8 times the whole measured field."]}, "run_times": {"this_property": ["r²SCAN single point with electric field gradients, 2 runs (24 atoms, spin-polarised): 1.7 min (200 k-points) and 2.7 min (420 k-points) on 16 vCPUs (AMD EPYC)."]}}